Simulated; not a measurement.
{"formula": "SrFe2O4", "space_group": "P2_1/m", "property": "effective masses", "method": {"name": "r²SCAN+U without spin–orbit coupling or phonons, as the bare bands' conductivity masses, averaged over each edge's carriers at 300 K", "program": "The DFT code and BoltzTraP2 26.3.1", "known_error": "We have no test on magnets, whose masses depend strongly on the functional and the U."}, "notes": ["A carrier's mass is the harmonic mean over directions.", "The distance to the next band is the least at one k-point, among the states within 0.1 eV of the edge.", "The moments are held in their order, which a real crystal may have lost at 300 K. Another order, even of nearly the same energy, can halve or double a heavy mass.", "Values are capped at 50 mₑ. A heavier mass is only rough, and the interpolation's noise can make it far too light.", "These masses can depend strongly on the U, and with the same U two codes differed by a quarter in one of our tests. Real carriers in such a crystal may hop as small polarons, which are left out.", "The remaining notes are on the crystal's structure and ground state.", "In our tests on oxides, the gap in r²SCAN with a U missed measured ones by 0.5 eV on average, and was about as often too wide as too narrow.", "r²SCAN+U can choose the wrong magnetic order, or give one to a crystal that really has none."], "caution": "The crystal's structure or ground state is in some doubt; see the notes after the results.", "values": {"electron_mass_mₑ": 2.6, "electron_masses_by_direction_mₑ": {"along a": 0.89, "normal to the ab plane": "over 50", "along b": "over 50"}, "electron_density_of_states_mass_mₑ": 7.6, "effective_density_of_conduction_states_at_300_K_per_cm3": 5.3e+20, "distance_to_the_next_conduction_band_of_its_spin_eV": 0.06, "hole_mass_mₑ": 2.0, "hole_masses_by_direction_mₑ": {"along a": 0.71, "along b": 17, "normal to the ab plane": 20}, "hole_density_of_states_mass_mₑ": 4.2, "effective_density_of_valence_states_at_300_K_per_cm3": 2.2e+20, "distance_to_the_next_valence_band_of_its_spin_eV": 0.04}, "structure": {"cell": {"a": 5.912, "b": 4.011, "c": 7.548, "beta": 101.4}, "sites": [["Sr", "2e", 0.2292, 0.25, 0.4235], ["Fe", "2e", 0.3448, 0.25, 0.8668], ["Fe", "2e", 0.8429, 0.25, 0.8906], ["O", "2e", 0.0403, 0.25, 0.6948], ["O", "2e", 0.1454, 0.25, 0.0741], ["O", "2e", 0.5568, 0.25, 0.6919], ["O", "2e", 0.6402, 0.25, 0.0734]], "relaxed_in": "r²SCAN+U (U = 2.5 eV on Fe)", "starting_structure": "a calculated one from the Open Quantum Materials Database"}, "ground_state": {"method": "r²SCAN+U", "program": "dft", "energy_above_hull_meV_per_atom": 20, "magnetic_order": "antiferromagnetic"}, "notes_on_the_results": {"notes": ["Electrons: 0.89 mₑ along a, 92 normal to the ab plane and 270 along b, with a harmonic mean of 2.64. Their density-of-states mass, with all bands and valleys, is 7.62 mₑ. At the edge's own wavevector, the next band of its spin lies 0.12 eV higher. Among the states within 0.1 eV of the edge, that vertical distance falls to about 0.06 eV.", "The magnetic cell is twice as large as the crystal's primitive cell. That folds the bands, so the next band can be the same one, brought from another wavevector.", "The remaining notes are on the crystal's structure and ground state.", "Another structure of this formula, a measured one (COD 1526519) in space group P2_1/c, lies 18 meV per atom below the crystal."]}, "run_times": {"this_property": ["r²SCAN+U single point with band energies, 5 runs (28 atoms, 144 k-points, spin-polarised): from 52 s (bands at 88 k-points) to 2.4 min (bands at 320 k-points) on 16 vCPUs (AMD EPYC), summing to 9.4 min.", "BoltzTraP2, band interpolation and Boltzmann transport (28 atoms, 16 bands, 616 irreducible k-points): 9 s on 4 vCPUs (AMD EPYC).", "Together these used 2.5 vCPU-hours."]}}